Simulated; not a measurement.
{"material": "amorphous Ga₀.₅Y₀.₅O₁.₂₉N₀.₁₄ on GaN", "family": "amorphous insulators on GaN and silicon carbide", "design": {"channel": "GaN", "host": "Ga", "guest": "Y", "share": 0.5, "nitrogen": 0.1}, "what": "one periodic stack of amorphous Ga₀.₅Y₀.₅O₁.₂₉N₀.₁₄ and GaN(0001), with two interfaces", "formula": "Ga144Y24H18N128O69", "method": "Quenched from the melt with the learned potential PET-MAD, and partly relaxed in r²SCAN with the channel's inner planes held. The barriers use this stack's line-up, HSE06 edges for the channel, and dielectric-dependent PBE0 edges for the vibrating glass. The channel is two mirrored halves, whose backs are capped with hydrogen and face each other across a gap.", "check_against_measurements": {"summary": "Barriers for holes were compared with 18 photoemission values from three groups, mostly of simple oxides on GaN. A change of insulator within one group's values was 0.63 eV off, against 1.03 eV for predicting no change, but among the metal oxides alone it was hardly better than predicting no change. Barriers for electrons failed the same check (1.6 eV off, no better than no change), and oxynitrides, the interface's own dipole and the other properties are unchecked.", "properties": {"barrier for holes": {"bar": "missed, with an error in a change of 0.63 eV, where 0.5 was allowed and predicting no change gives 1.03", "least_change_taken_as_resolved": "0.65 eV"}}, "failed": {"barrier for electrons": "an error in a change of 1.63 eV, against a bar of 0.50 and 1.60 for predicting no change"}}, "known_limit": "Against 12 measured cases on GaN and SiC, ten of this method's conduction edges were within about 0.8 eV, as often high as low. MgO's was about 3 eV too low, and that of an oxide of Al and Ti 1.5 eV too high. So a change in the barrier for electrons between insulators was no better than predicting none.", "caveats": ["By our own rule, a cell is partly crystallised if its cations' strongest Bragg peak is over half a perfect crystal's. Glassy ones have 0.15 to 0.4 of it, and some lie between.", "The hybrid's gaps of these glasses can miss those of real films by about 2 eV either way. Silica's is 9.9 eV against a measured 8.9 (Afanas'ev and Stesmans, 2000), and MgO's barriers on GaN are 2.3 eV for holes and 0.1 for electrons, against a measured 1.2 and 2.8 (Supardan and colleagues, 2019)."], "against_photoemission": "This very pair wasn't compared. In the check's Ga₂O₃ on GaN, the insulator's conduction edge over the channel's valence edge is 0.38 eV below one group's measured value, and the barrier for holes is within 0.1 eV of one group's measured value. Nitrogen moves the valence edge, and this design may miss by another amount.", "quench_ps": 13.8, "partly_crystallised": false, "strongest_bragg_peak_of_the_cations": 0.238, "barriers_ev": {"electrons": 1.043, "holes": 0.562}, "r2scan_gap_at_one_k_point_ev": 1.562, "largest_force_left_ev_angstrom": 0.076, "structure_from_learned_potential": {"lattice_angstrom": [[9.567, 5.524, 0.0], [-9.567, 5.524, 0.0], [0.0, 0.0, 47.273]], "sites_fractional": [["Ga", 0.9982, 0.4939, 0.5935], ["Ga", 0.1663, 0.8296, 0.5895], ["Ga", 0.9999, 0.9965, 0.5935], ["Ga", 0.1704, 0.3312, 0.5953], ["Ga", 0.3311, 0.663, 0.5915], ["Ga", 0.3315, 0.1626, 0.5915], ["Ga", 0.5002, 0.4971, 0.5931], ["Ga", 0.6734, 0.8275, 0.5924], ["Ga", 0.5008, 0.0024, 0.5919], ["Ga", 0.671, 0.3343, 0.5953], ["Ga", 0.8375, 0.6633, 0.5949], ["Ga", 0.8322, 0.1661, 0.5961], ["N", 0.1642, 0.6609, 0.5788], ["N", 0.3336, 0.9973, 0.5782], ["N", 0.1654, 0.1648, 0.5798], ["N", 0.3333, 0.4967, 0.5802], ["N", 0.5036, 0.8322, 0.5809], ["N", 0.5014, 0.3304, 0.5806], ["N", 0.6686, 0.6603, 0.5795], ["N", 0.8348, 0.0002, 0.5809], ["N", 0.6695, 0.1678, 0.5802], ["N", 0.8345, 0.4971, 0.5801], ["N", 0.9983, 0.831, 0.5793], ["N", 0.0026, 0.3291, 0.5811], ["Ga", 0.1657, 0.6651, 0.5378], ["Ga", 0.3337, 0.0, 0.5375], ["Ga", 0.1661, 0.1667, 0.5386], ["Ga", 0.333, 0.4987, 0.5386], ["Ga", 0.5009, 0.8334, 0.5387], ["Ga", 0.5011, 0.3332, 0.5389], ["Ga", 0.6673, 0.6656, 0.5385], ["Ga", 0.8339, 0.001, 0.5391], ["Ga", 0.6681, 0.1678, 0.5389], ["Ga", 0.8333, 0.4997, 0.5389], ["Ga", 0.9986, 0.8328, 0.5382], ["Ga", 0.0004, 0.3325, 0.5394], ["N", 0.0, 0.5, 0.525], ["N", 0.1667, 0.8333, 0.525], ["N", 0.0, 0.0, 0.525], ["N", 0.1667, 0.3333, 0.525], ["N", 0.3333, 0.6667, 0.525], ["N", 0.3333, 0.1667, 0.525], ["N", 0.5, 0.5, 0.525], ["N", 0.6667, 0.8333, 0.525], ["N", 0.5, 0.0, 0.525], ["N", 0.6667, 0.3333, 0.525], ["N", 0.8333, 0.6667, 0.525], ["N", 0.8333, 0.1667, 0.525], ["Ga", 0.0, 0.5, 0.4836], ["Ga", 0.1667, 0.8333, 0.4836], ["Ga", 0.0, 0.0, 0.4836], ["Ga", 0.1667, 0.3333, 0.4836], ["Ga", 0.3333, 0.6667, 0.4836], ["Ga", 0.3333, 0.1667, 0.4836], ["Ga", 0.5, 0.5, 0.4836], ["Ga", 0.6667, 0.8333, 0.4836], ["Ga", 0.5, 0.0, 0.4836], ["Ga", 0.6667, 0.3333, 0.4836], ["Ga", 0.8333, 0.6667, 0.4836], ["Ga", 0.8333, 0.1667, 0.4836], ["N", 0.1667, 0.6667, 0.4701], ["N", 0.3333, 1.0, 0.4701], ["N", 0.1667, 0.1667, 0.4701], ["N", 0.3333, 0.5, 0.4701], ["N", 0.5, 0.8333, 0.4701], ["N", 0.5, 0.3333, 0.4701], ["N", 0.6667, 0.6667, 0.4701], ["N", 0.8333, 1.0, 0.4701], ["N", 0.6667, 0.1667, 0.4701], ["N", 0.8333, 0.5, 0.4701], ["N", 0.0, 0.8333, 0.4701], ["N", 1.0, 0.3333, 0.4701], ["Ga", 0.1667, 0.6667, 0.4287], ["Ga", 0.3333, 1.0, 0.4287], ["Ga", 0.1667, 0.1667, 0.4287], ["Ga", 0.3333, 0.5, 0.4287], ["Ga", 0.5, 0.8333, 0.4287], ["Ga", 0.5, 0.3333, 0.4287], ["Ga", 0.6667, 0.6667, 0.4287], ["Ga", 0.8333, 1.0, 0.4287], ["Ga", 0.6667, 0.1667, 0.4287], ["Ga", 0.8333, 0.5, 0.4287], ["Ga", 0.0, 0.8333, 0.4287], ["Ga", 1.0, 0.3333, 0.4287], ["N", 0.0, 0.5, 0.4152], ["N", 0.1667, 0.8333, 0.4152], ["N", 0.0, 0.0, 0.4152], ["N", 0.1667, 0.3333, 0.4152], ["N", 0.3333, 0.6667, 0.4152], ["N", 0.3333, 0.1667, 0.4152], ["N", 0.5, 0.5, 0.4152], ["N", 0.6667, 0.8333, 0.4152], ["N", 0.5, 0.0, 0.4152], ["N", 0.6667, 0.3333, 0.4152], ["N", 0.8333, 0.6667, 0.4152], ["N", 0.8333, 0.1667, 0.4152], ["Ga", 0.0, 0.5, 0.3738], ["Ga", 0.1667, 0.8333, 0.3738], ["Ga", 0.0, 0.0, 0.3738], ["Ga", 0.1667, 0.3333, 0.3738], ["Ga", 0.3333, 0.6667, 0.3738], ["Ga", 0.3333, 0.1667, 0.3738], ["Ga", 0.5, 0.5, 0.3738], ["Ga", 0.6667, 0.8333, 0.3738], ["Ga", 0.5, 0.0, 0.3738], ["Ga", 0.6667, 0.3333, 0.3738], ["Ga", 0.8333, 0.6667, 0.3738], ["Ga", 0.8333, 0.1667, 0.3738], ["N", 0.1667, 0.6667, 0.3602], ["N", 0.3333, 1.0, 0.3602], ["N", 0.1667, 0.1667, 0.3602], ["N", 0.3333, 0.5, 0.3602], ["N", 0.5, 0.8333, 0.3602], ["N", 0.5, 0.3333, 0.3602], ["N", 0.6667, 0.6667, 0.3602], ["N", 0.8333, 1.0, 0.3602], ["N", 0.6667, 0.1667, 0.3602], ["N", 0.8333, 0.5, 0.3602], ["N", 0.0, 0.8333, 0.3602], ["N", 1.0, 0.3333, 0.3602], ["H", 0.3333, 1.0, 0.3386], ["H", 0.1667, 0.1667, 0.3386], ["H", 0.3333, 0.5, 0.3386], ["H", 0.5, 0.8333, 0.3386], ["H", 0.6667, 0.6667, 0.3386], ["H", 0.6667, 0.1667, 0.3386], ["H", 0.8333, 0.5, 0.3386], ["H", 0.0, 0.8333, 0.3386], ["H", 1.0, 0.3333, 0.3386], ["Ga", 0.9981, 0.5055, 0.9998], ["Ga", 0.169, 0.8376, 0.0002], ["Ga", 0.9951, 0.9973, 0.9997], ["Ga", 0.1646, 0.3354, 0.0015], ["Ga", 0.327, 0.6641, 0.0041], ["Ga", 0.3329, 0.1669, 0.0017], ["Ga", 0.4964, 0.4987, 0.001], ["Ga", 0.656, 0.8301, 0.999], ["Ga", 0.4997, 0.0058, 0.0011], ["Ga", 0.6684, 0.3381, 0.996], ["Ga", 0.8285, 0.6675, 0.0012], ["Ga", 0.83, 0.1603, 0.9981], ["N", 0.1614, 0.6685, 0.0147], ["N", 0.3317, 0.0013, 0.0146], ["N", 0.1632, 0.1663, 0.0133], ["N", 0.331, 0.4976, 0.0152], ["N", 0.4948, 0.8357, 0.0142], ["N", 0.5011, 0.3338, 0.0131], ["N", 0.6616, 0.6672, 0.0135], ["N", 0.8277, 0.9952, 0.013], ["N", 0.6693, 0.1714, 0.0125], ["N", 0.8294, 0.5002, 0.0135], ["N", 0.9992, 0.8341, 0.0133], ["N", 0.9958, 0.3341, 0.012], ["Ga", 0.1651, 0.6669, 0.0555], ["Ga", 0.3331, 0.9997, 0.0555], ["Ga", 0.1661, 0.1662, 0.055], ["Ga", 0.3334, 0.4992, 0.0559], ["Ga", 0.5004, 0.8345, 0.0553], ["Ga", 0.5014, 0.3335, 0.0546], ["Ga", 0.6662, 0.6672, 0.0549], ["Ga", 0.8325, 0.9995, 0.0544], ["Ga", 0.6678, 0.1684, 0.0541], ["Ga", 0.8321, 0.4991, 0.0546], ["Ga", 0.0002, 0.8336, 0.0548], ["Ga", 0.9988, 0.3333, 0.0543], ["N", 0.0, 0.5, 0.0685], ["N", 0.1667, 0.8333, 0.0685], ["N", 0.0, 0.0, 0.0685], ["N", 0.1667, 0.3333, 0.0685], ["N", 0.3333, 0.6667, 0.0685], ["N", 0.3333, 0.1667, 0.0685], ["N", 0.5, 0.5, 0.0685], ["N", 0.6667, 0.8333, 0.0685], ["N", 0.5, 0.0, 0.0685], ["N", 0.6667, 0.3333, 0.0685], ["N", 0.8333, 0.6667, 0.0685], ["N", 0.8333, 0.1667, 0.0685], ["Ga", 0.0, 0.5, 0.1099], ["Ga", 0.1667, 0.8333, 0.1099], ["Ga", 0.0, 0.0, 0.1099], ["Ga", 0.1667, 0.3333, 0.1099], ["Ga", 0.3333, 0.6667, 0.1099], ["Ga", 0.3333, 0.1667, 0.1099], ["Ga", 0.5, 0.5, 0.1099], ["Ga", 0.6667, 0.8333, 0.1099], ["Ga", 0.5, 0.0, 0.1099], ["Ga", 0.6667, 0.3333, 0.1099], ["Ga", 0.8333, 0.6667, 0.1099], ["Ga", 0.8333, 0.1667, 0.1099], ["N", 0.1667, 0.6667, 0.1234], ["N", 0.3333, 1.0, 0.1234], ["N", 0.1667, 0.1667, 0.1234], ["N", 0.3333, 0.5, 0.1234], ["N", 0.5, 0.8333, 0.1234], ["N", 0.5, 0.3333, 0.1234], ["N", 0.6667, 0.6667, 0.1234], ["N", 0.8333, 1.0, 0.1234], ["N", 0.6667, 0.1667, 0.1234], ["N", 0.8333, 0.5, 0.1234], ["N", 0.0, 0.8333, 0.1234], ["N", 1.0, 0.3333, 0.1234], ["Ga", 0.1667, 0.6667, 0.1648], ["Ga", 0.3333, 1.0, 0.1648], ["Ga", 0.1667, 0.1667, 0.1648], ["Ga", 0.3333, 0.5, 0.1648], ["Ga", 0.5, 0.8333, 0.1648], ["Ga", 0.5, 0.3333, 0.1648], ["Ga", 0.6667, 0.6667, 0.1648], ["Ga", 0.8333, 1.0, 0.1648], ["Ga", 0.6667, 0.1667, 0.1648], ["Ga", 0.8333, 0.5, 0.1648], ["Ga", 0.0, 0.8333, 0.1648], ["Ga", 1.0, 0.3333, 0.1648], ["N", 0.0, 0.5, 0.1784], ["N", 0.1667, 0.8333, 0.1784], ["N", 0.0, 0.0, 0.1784], ["N", 0.1667, 0.3333, 0.1784], ["N", 0.3333, 0.6667, 0.1784], ["N", 0.3333, 0.1667, 0.1784], ["N", 0.5, 0.5, 0.1784], ["N", 0.6667, 0.8333, 0.1784], ["N", 0.5, 0.0, 0.1784], ["N", 0.6667, 0.3333, 0.1784], ["N", 0.8333, 0.6667, 0.1784], ["N", 0.8333, 0.1667, 0.1784], ["Ga", 0.0, 0.5, 0.2198], ["Ga", 0.1667, 0.8333, 0.2198], ["Ga", 0.0, 0.0, 0.2198], ["Ga", 0.1667, 0.3333, 0.2198], ["Ga", 0.3333, 0.6667, 0.2198], ["Ga", 0.3333, 0.1667, 0.2198], ["Ga", 0.5, 0.5, 0.2198], ["Ga", 0.6667, 0.8333, 0.2198], ["Ga", 0.5, 0.0, 0.2198], ["Ga", 0.6667, 0.3333, 0.2198], ["Ga", 0.8333, 0.6667, 0.2198], ["Ga", 0.8333, 0.1667, 0.2198], ["N", 0.1667, 0.6667, 0.2333], ["N", 0.3333, 1.0, 0.2333], ["N", 0.1667, 0.1667, 0.2333], ["N", 0.3333, 0.5, 0.2333], ["N", 0.5, 0.8333, 0.2333], ["N", 0.5, 0.3333, 0.2333], ["N", 0.6667, 0.6667, 0.2333], ["N", 0.8333, 1.0, 0.2333], ["N", 0.6667, 0.1667, 0.2333], ["N", 0.8333, 0.5, 0.2333], ["N", 0.0, 0.8333, 0.2333], ["N", 1.0, 0.3333, 0.2333], ["H", 0.3333, 1.0, 0.2549], ["H", 0.1667, 0.1667, 0.2549], ["H", 0.3333, 0.5, 0.2549], ["H", 0.5, 0.8333, 0.2549], ["H", 0.6667, 0.6667, 0.2549], ["H", 0.6667, 0.1667, 0.2549], ["H", 0.8333, 0.5, 0.2549], ["H", 0.0, 0.8333, 0.2549], ["H", 1.0, 0.3333, 0.2549], ["N", 0.4437, 0.1129, 0.9071], ["Y", 0.4306, 0.8215, 0.9402], ["Y", 0.9167, 0.0826, 0.7376], ["O", 0.1036, 0.7223, 0.7364], ["Ga", 0.8124, 0.1927, 0.8029], ["O", 0.0249, 0.4154, 0.9027], ["O", 0.4137, 0.2954, 0.6803], ["Y", 0.2169, 0.8052, 0.7802], ["O", 0.1639, 0.9036, 0.8638], ["O", 0.0078, 0.5012, 0.6328], ["O", 0.3393, 0.0764, 0.8114], ["O", 0.2302, 0.4284, 0.7991], ["O", 0.0579, 0.5919, 0.7879], ["Ga", 0.2125, 0.0535, 0.8393], ["Ga", 0.6587, 0.4814, 0.7711], ["Y", 0.424, 0.5414, 0.7743], ["Ga", 0.1581, 0.6645, 0.6445], ["O", 0.4772, 0.9809, 0.8555], ["Y", 0.8257, 0.383, 0.8661], ["Y", 0.6214, 0.4264, 0.7089], ["N", 0.9059, 0.2616, 0.7686], ["Y", 0.6483, 0.5326, 0.9322], ["O", 0.19, 0.1514, 0.9123], ["O", 0.306, 0.6377, 0.966], ["O", 0.0139, 0.9938, 0.6333], ["O", 0.8544, 0.5153, 0.7021], ["O", 0.9873, 0.5227, 0.9603], ["Ga", 0.1695, 0.1711, 0.9493], ["O", 0.6132, 0.1171, 0.7971], ["O", 0.1366, 0.1929, 0.6994], ["Ga", 0.5313, 0.7038, 0.8929], ["Ga", 0.1912, 0.584, 0.8986], ["Ga", 0.9299, 0.8245, 0.7614], ["O", 0.4731, 0.6761, 0.7362], ["O", 0.6751, 0.805, 0.6317], ["O", 0.8359, 0.1447, 0.9588], ["O", 0.4973, 0.0068, 0.6312], ["N", 0.9535, 0.2745, 0.6936], ["O", 0.1447, 0.6831, 0.6816], ["Ga", 0.8729, 0.9419, 0.8164], ["Y", 0.2777, 0.7005, 0.7173], ["Ga", 0.6795, 0.6489, 0.6486], ["N", 0.5961, 0.294, 0.851], ["O", 0.3666, 0.1305, 0.7333], ["O", 0.5117, 0.6756, 0.8549], ["Ga", 0.2704, 0.1436, 0.7023], ["Y", 0.5819, 0.1293, 0.7395], ["Ga", 0.5079, 0.6484, 0.6995], ["O", 0.7008, 0.7267, 0.9065], ["N", 0.6502, 0.6231, 0.6872], ["O", 0.3204, 0.4959, 0.6865], ["O", 0.4728, 0.7946, 0.6898], ["Y", 0.552, 0.854, 0.8284], ["N", 0.1696, 0.4851, 0.739], ["O", 0.4825, 0.4977, 0.9614], ["O", 0.6924, 0.3522, 0.7525], ["Y", 0.085, 0.1836, 0.8772], ["Y", 0.6217, 0.5377, 0.8472], ["O", 0.182, 0.337, 0.9609], ["O", 0.4844, 0.0166, 0.962], ["Ga", 0.1648, 0.9775, 0.6443], ["O", 0.1482, 0.6188, 0.8631], ["O", 0.9176, 0.3351, 0.831], ["O", 0.7454, 0.2078, 0.8973], ["O", 0.2832, 0.7988, 0.9027], ["Y", 0.7996, 0.9473, 0.9319], ["O", 0.1681, 0.8327, 0.9606], ["Ga", 0.1407, 0.373, 0.7064], ["Y", 0.9388, 0.4859, 0.7485], ["Y", 0.5009, 0.1739, 0.6559], ["Ga", 0.5223, 0.1447, 0.8266], ["O", 0.1611, 0.8225, 0.6289], ["O", 0.8315, 0.6311, 0.7616], ["O", 0.3245, 0.1559, 0.9618], ["O", 0.9498, 0.8959, 0.7251], ["O", 0.1294, 0.2025, 0.7584], ["O", 0.5011, 0.5035, 0.6328], ["Y", 0.9968, 0.7484, 0.7006], ["Y", 0.8523, 0.3669, 0.6673], ["O", 0.1966, 0.975, 0.6822], ["Y", 0.2083, 0.9499, 0.9169], ["O", 0.5091, 0.4448, 0.7463], ["O", 0.9998, 0.7554, 0.9132], ["O", 0.8318, 0.6554, 0.6335], ["O", 0.3192, 0.673, 0.6308], ["Ga", 0.5684, 0.0576, 0.8908], ["O", 0.0451, 0.0515, 0.8356], ["O", 0.8298, 0.6712, 0.9619], ["O", 0.2921, 0.2132, 0.8609], ["O", 0.925, 0.9967, 0.8928], ["O", 0.8618, 0.9308, 0.7777], ["O", 0.0052, 0.0133, 0.9602], ["O", 0.7883, 0.7753, 0.8359], ["O", 0.7738, 0.0326, 0.8246], ["Ga", 0.995, 0.6873, 0.9484], ["O", 0.816, 0.5726, 0.8665], ["O", 0.6883, 0.0045, 0.7379], ["O", 0.5337, 0.7616, 0.7882], ["O", 0.3172, 0.1379, 0.6303], ["O", 0.6257, 0.2247, 0.6951], ["O", 0.6248, 0.8267, 0.9607], ["Ga", 0.3523, 0.399, 0.6574], ["O", 0.6757, 0.329, 0.6345], ["Y", 0.128, 0.5244, 0.8217], ["Ga", 0.3312, 0.5054, 0.9467], ["Ga", 0.4598, 0.2562, 0.8806], ["Y", 0.0, 0.1626, 0.6584], ["O", 0.8423, 0.1789, 0.635], ["Ga", 0.553, 0.8485, 0.7543], ["Y", 0.2638, 0.1362, 0.7715], ["O", 0.5899, 0.9053, 0.9047], ["O", 0.1073, 0.9192, 0.7788], ["Y", 0.9093, 0.7965, 0.875], ["O", 0.3058, 0.775, 0.8217], ["O", 0.5635, 0.4864, 0.8021], ["O", 0.1891, 0.3215, 0.6353], ["Ga", 0.4992, 0.179, 0.9446], ["Ga", 0.1018, 0.3502, 0.7687], ["N", 0.6647, 0.3411, 0.955], ["Y", 0.8589, 0.3211, 0.9364], ["Ga", 0.2735, 0.8166, 0.8598], ["O", 0.4026, 0.8841, 0.7506], ["N", 0.3574, 0.592, 0.9117], ["Y", 0.5141, 0.839, 0.6475], ["O", 0.5328, 0.4367, 0.8935]]}, "structure_after_r2scan": {"lattice_angstrom": [[9.567, 5.524, 0.0], [-9.567, 5.524, 0.0], [0.0, 0.0, 47.273]], "sites_fractional": [["Ga", 0.0001, 0.4969, 0.5941], ["Ga", 0.1679, 0.8324, 0.5901], ["Ga", 0.0018, 0.9992, 0.5941], ["Ga", 0.1735, 0.3343, 0.5955], ["Ga", 0.3322, 0.6652, 0.5917], ["Ga", 0.3343, 0.1656, 0.5916], ["Ga", 0.5029, 0.5005, 0.5932], ["Ga", 0.6751, 0.8308, 0.5923], ["Ga", 0.5027, 0.0051, 0.5922], ["Ga", 0.6726, 0.3362, 0.5956], ["Ga", 0.8386, 0.6656, 0.5948], ["Ga", 0.8354, 0.1693, 0.5964], ["N", 0.1656, 0.6639, 0.5789], ["N", 0.3353, 0.9995, 0.5783], ["N", 0.1675, 0.1673, 0.5799], ["N", 0.3356, 0.4996, 0.5801], ["N", 0.5047, 0.8344, 0.5808], ["N", 0.5037, 0.3336, 0.5806], ["N", 0.6704, 0.6635, 0.5794], ["N", 0.8373, 0.0031, 0.5809], ["N", 0.6719, 0.1701, 0.5803], ["N", 0.8363, 0.4993, 0.5802], ["N", 0.0004, 0.8339, 0.5795], ["N", 0.0055, 0.3328, 0.5813], ["Ga", 0.1657, 0.6655, 0.538], ["Ga", 0.3339, 0.0002, 0.5377], ["Ga", 0.1662, 0.167, 0.5388], ["Ga", 0.3331, 0.499, 0.5387], ["Ga", 0.501, 0.8339, 0.5389], ["Ga", 0.5015, 0.3337, 0.539], ["Ga", 0.6674, 0.6659, 0.5385], ["Ga", 0.8344, 0.0016, 0.5392], ["Ga", 0.6684, 0.1681, 0.5392], ["Ga", 0.8335, 0.4999, 0.5392], ["Ga", 0.9988, 0.8333, 0.5385], ["Ga", 0.0008, 0.333, 0.5397], ["N", 0.0, 0.5, 0.525], ["N", 0.1667, 0.8333, 0.525], ["N", 0.0, 0.0, 0.525], ["N", 0.1667, 0.3333, 0.525], ["N", 0.3333, 0.6667, 0.525], ["N", 0.3333, 0.1667, 0.525], ["N", 0.5, 0.5, 0.525], ["N", 0.6667, 0.8333, 0.525], ["N", 0.5, 0.0, 0.525], ["N", 0.6667, 0.3333, 0.525], ["N", 0.8333, 0.6667, 0.525], ["N", 0.8333, 0.1667, 0.525], ["Ga", 0.0, 0.5, 0.4836], ["Ga", 0.1667, 0.8333, 0.4836], ["Ga", 0.0, 0.0, 0.4836], ["Ga", 0.1667, 0.3333, 0.4836], ["Ga", 0.3333, 0.6667, 0.4836], ["Ga", 0.3333, 0.1667, 0.4836], ["Ga", 0.5, 0.5, 0.4836], ["Ga", 0.6667, 0.8333, 0.4836], ["Ga", 0.5, 0.0, 0.4836], ["Ga", 0.6667, 0.3333, 0.4836], ["Ga", 0.8333, 0.6667, 0.4836], ["Ga", 0.8333, 0.1667, 0.4836], ["N", 0.1667, 0.6667, 0.4701], ["N", 0.3333, 1.0, 0.4701], ["N", 0.1667, 0.1667, 0.4701], ["N", 0.3333, 0.5, 0.4701], ["N", 0.5, 0.8333, 0.4701], ["N", 0.5, 0.3333, 0.4701], ["N", 0.6667, 0.6667, 0.4701], ["N", 0.8333, 1.0, 0.4701], ["N", 0.6667, 0.1667, 0.4701], ["N", 0.8333, 0.5, 0.4701], ["N", 0.0, 0.8333, 0.4701], ["N", 1.0, 0.3333, 0.4701], ["Ga", 0.1667, 0.6667, 0.4287], ["Ga", 0.3333, 1.0, 0.4287], ["Ga", 0.1667, 0.1667, 0.4287], ["Ga", 0.3333, 0.5, 0.4287], ["Ga", 0.5, 0.8333, 0.4287], ["Ga", 0.5, 0.3333, 0.4287], ["Ga", 0.6667, 0.6667, 0.4287], ["Ga", 0.8333, 1.0, 0.4287], ["Ga", 0.6667, 0.1667, 0.4287], ["Ga", 0.8333, 0.5, 0.4287], ["Ga", 0.0, 0.8333, 0.4287], ["Ga", 1.0, 0.3333, 0.4287], ["N", 0.0, 0.5, 0.4152], ["N", 0.1667, 0.8333, 0.4152], ["N", 0.0, 0.0, 0.4152], ["N", 0.1667, 0.3333, 0.4152], ["N", 0.3333, 0.6667, 0.4152], ["N", 0.3333, 0.1667, 0.4152], ["N", 0.5, 0.5, 0.4152], ["N", 0.6667, 0.8333, 0.4152], ["N", 0.5, 0.0, 0.4152], ["N", 0.6667, 0.3333, 0.4152], ["N", 0.8333, 0.6667, 0.4152], ["N", 0.8333, 0.1667, 0.4152], ["Ga", 0.0, 0.5, 0.3738], ["Ga", 0.1667, 0.8333, 0.3738], ["Ga", 0.0, 0.0, 0.3738], ["Ga", 0.1667, 0.3333, 0.3738], ["Ga", 0.3333, 0.6667, 0.3738], ["Ga", 0.3333, 0.1667, 0.3738], ["Ga", 0.5, 0.5, 0.3738], ["Ga", 0.6667, 0.8333, 0.3738], ["Ga", 0.5, 0.0, 0.3738], ["Ga", 0.6667, 0.3333, 0.3738], ["Ga", 0.8333, 0.6667, 0.3738], ["Ga", 0.8333, 0.1667, 0.3738], ["N", 0.1667, 0.6667, 0.3602], ["N", 0.3333, 1.0, 0.3602], ["N", 0.1667, 0.1667, 0.3602], ["N", 0.3333, 0.5, 0.3602], ["N", 0.5, 0.8333, 0.3602], ["N", 0.5, 0.3333, 0.3602], ["N", 0.6667, 0.6667, 0.3602], ["N", 0.8333, 1.0, 0.3602], ["N", 0.6667, 0.1667, 0.3602], ["N", 0.8333, 0.5, 0.3602], ["N", 0.0, 0.8333, 0.3602], ["N", 1.0, 0.3333, 0.3602], ["H", 0.3333, 1.0, 0.3386], ["H", 0.1667, 0.1667, 0.3386], ["H", 0.3333, 0.5, 0.3386], ["H", 0.5, 0.8333, 0.3386], ["H", 0.6667, 0.6667, 0.3386], ["H", 0.6667, 0.1667, 0.3386], ["H", 0.8333, 0.5, 0.3386], ["H", 0.0, 0.8333, 0.3386], ["H", 1.0, 0.3333, 0.3386], ["Ga", 0.9986, 0.505, 0.9985], ["Ga", 0.1687, 0.8371, 0.9996], ["Ga", 0.9957, 0.9974, 0.0001], ["Ga", 0.1654, 0.3347, 0.0017], ["Ga", 0.3275, 0.6647, 0.004], ["Ga", 0.3341, 0.1667, 0.0014], ["Ga", 0.498, 0.4984, 0.0014], ["Ga", 0.6545, 0.8291, 0.9989], ["Ga", 0.4994, 0.005, 0.0006], ["Ga", 0.6694, 0.3372, 0.9955], ["Ga", 0.8294, 0.6676, 0.001], ["Ga", 0.8292, 0.16, 0.9979], ["N", 0.1606, 0.6677, 0.0143], ["N", 0.3315, 0.0005, 0.0144], ["N", 0.1643, 0.1661, 0.0135], ["N", 0.3318, 0.498, 0.0152], ["N", 0.4946, 0.8358, 0.0144], ["N", 0.5022, 0.3333, 0.0132], ["N", 0.6628, 0.6676, 0.0137], ["N", 0.8274, 0.995, 0.0129], ["N", 0.6689, 0.1705, 0.0124], ["N", 0.8311, 0.5001, 0.013], ["N", 0.9999, 0.834, 0.0134], ["N", 0.9962, 0.3341, 0.0116], ["Ga", 0.1646, 0.6667, 0.0552], ["Ga", 0.333, 0.9995, 0.0552], ["Ga", 0.1664, 0.1663, 0.055], ["Ga", 0.3335, 0.4994, 0.0559], ["Ga", 0.5003, 0.8347, 0.0552], ["Ga", 0.5015, 0.3334, 0.0545], ["Ga", 0.6664, 0.6674, 0.0549], ["Ga", 0.8322, 0.9994, 0.0543], ["Ga", 0.6675, 0.1682, 0.0539], ["Ga", 0.8323, 0.499, 0.0542], ["Ga", 0.0004, 0.8335, 0.0547], ["Ga", 0.9986, 0.3336, 0.0541], ["N", 0.0, 0.5, 0.0685], ["N", 0.1667, 0.8333, 0.0685], ["N", 0.0, 0.0, 0.0685], ["N", 0.1667, 0.3333, 0.0685], ["N", 0.3333, 0.6667, 0.0685], ["N", 0.3333, 0.1667, 0.0685], ["N", 0.5, 0.5, 0.0685], ["N", 0.6667, 0.8333, 0.0685], ["N", 0.5, 0.0, 0.0685], ["N", 0.6667, 0.3333, 0.0685], ["N", 0.8333, 0.6667, 0.0685], ["N", 0.8333, 0.1667, 0.0685], ["Ga", 0.0, 0.5, 0.1099], ["Ga", 0.1667, 0.8333, 0.1099], ["Ga", 0.0, 0.0, 0.1099], ["Ga", 0.1667, 0.3333, 0.1099], ["Ga", 0.3333, 0.6667, 0.1099], ["Ga", 0.3333, 0.1667, 0.1099], ["Ga", 0.5, 0.5, 0.1099], ["Ga", 0.6667, 0.8333, 0.1099], ["Ga", 0.5, 0.0, 0.1099], ["Ga", 0.6667, 0.3333, 0.1099], ["Ga", 0.8333, 0.6667, 0.1099], ["Ga", 0.8333, 0.1667, 0.1099], ["N", 0.1667, 0.6667, 0.1234], ["N", 0.3333, 1.0, 0.1234], ["N", 0.1667, 0.1667, 0.1234], ["N", 0.3333, 0.5, 0.1234], ["N", 0.5, 0.8333, 0.1234], ["N", 0.5, 0.3333, 0.1234], ["N", 0.6667, 0.6667, 0.1234], ["N", 0.8333, 1.0, 0.1234], ["N", 0.6667, 0.1667, 0.1234], ["N", 0.8333, 0.5, 0.1234], ["N", 0.0, 0.8333, 0.1234], ["N", 1.0, 0.3333, 0.1234], ["Ga", 0.1667, 0.6667, 0.1648], ["Ga", 0.3333, 1.0, 0.1648], ["Ga", 0.1667, 0.1667, 0.1648], ["Ga", 0.3333, 0.5, 0.1648], ["Ga", 0.5, 0.8333, 0.1648], ["Ga", 0.5, 0.3333, 0.1648], ["Ga", 0.6667, 0.6667, 0.1648], ["Ga", 0.8333, 1.0, 0.1648], ["Ga", 0.6667, 0.1667, 0.1648], ["Ga", 0.8333, 0.5, 0.1648], ["Ga", 0.0, 0.8333, 0.1648], ["Ga", 1.0, 0.3333, 0.1648], ["N", 0.0, 0.5, 0.1784], ["N", 0.1667, 0.8333, 0.1784], ["N", 0.0, 0.0, 0.1784], ["N", 0.1667, 0.3333, 0.1784], ["N", 0.3333, 0.6667, 0.1784], ["N", 0.3333, 0.1667, 0.1784], ["N", 0.5, 0.5, 0.1784], ["N", 0.6667, 0.8333, 0.1784], ["N", 0.5, 0.0, 0.1784], ["N", 0.6667, 0.3333, 0.1784], ["N", 0.8333, 0.6667, 0.1784], ["N", 0.8333, 0.1667, 0.1784], ["Ga", 0.0, 0.5, 0.2198], ["Ga", 0.1667, 0.8333, 0.2198], ["Ga", 0.0, 0.0, 0.2198], ["Ga", 0.1667, 0.3333, 0.2198], ["Ga", 0.3333, 0.6667, 0.2198], ["Ga", 0.3333, 0.1667, 0.2198], ["Ga", 0.5, 0.5, 0.2198], ["Ga", 0.6667, 0.8333, 0.2198], ["Ga", 0.5, 0.0, 0.2198], ["Ga", 0.6667, 0.3333, 0.2198], ["Ga", 0.8333, 0.6667, 0.2198], ["Ga", 0.8333, 0.1667, 0.2198], ["N", 0.1667, 0.6667, 0.2333], ["N", 0.3333, 1.0, 0.2333], ["N", 0.1667, 0.1667, 0.2333], ["N", 0.3333, 0.5, 0.2333], ["N", 0.5, 0.8333, 0.2333], ["N", 0.5, 0.3333, 0.2333], ["N", 0.6667, 0.6667, 0.2333], ["N", 0.8333, 1.0, 0.2333], ["N", 0.6667, 0.1667, 0.2333], ["N", 0.8333, 0.5, 0.2333], ["N", 0.0, 0.8333, 0.2333], ["N", 1.0, 0.3333, 0.2333], ["H", 0.3333, 1.0, 0.2549], ["H", 0.1667, 0.1667, 0.2549], ["H", 0.3333, 0.5, 0.2549], ["H", 0.5, 0.8333, 0.2549], ["H", 0.6667, 0.6667, 0.2549], ["H", 0.6667, 0.1667, 0.2549], ["H", 0.8333, 0.5, 0.2549], ["H", 0.0, 0.8333, 0.2549], ["H", 1.0, 0.3333, 0.2549], ["N", 0.4453, 0.1143, 0.9061], ["Y", 0.424, 0.8211, 0.9388], ["Y", 0.9207, 0.0937, 0.7376], ["O", 0.1117, 0.7339, 0.7373], ["Ga", 0.8085, 0.2076, 0.8001], ["O", 0.0554, 0.3546, 0.9035], ["O", 0.4219, 0.3064, 0.6798], ["Y", 0.2264, 0.8161, 0.7832], ["O", 0.1501, 0.8991, 0.8654], ["O", 0.0102, 0.5084, 0.6332], ["O", 0.3334, 0.0677, 0.8125], ["O", 0.2281, 0.4353, 0.8003], ["O", 0.0683, 0.6019, 0.7882], ["Ga", 0.2083, 0.0505, 0.8404], ["Ga", 0.6618, 0.501, 0.7701], ["Y", 0.4173, 0.552, 0.7726], ["Ga", 0.1612, 0.67, 0.6454], ["O", 0.5212, 0.0115, 0.852], ["Y", 0.8049, 0.3919, 0.8623], ["Y", 0.6301, 0.4411, 0.7083], ["N", 0.9112, 0.2769, 0.7668], ["Y", 0.6499, 0.5299, 0.9324], ["O", 0.186, 0.1421, 0.9127], ["O", 0.3065, 0.6387, 0.9661], ["O", 0.021, 0.0034, 0.6337], ["O", 0.8644, 0.5305, 0.7021], ["O", 0.9879, 0.5203, 0.9583], ["Ga", 0.1707, 0.1697, 0.9494], ["O", 0.615, 0.1481, 0.7931], ["O", 0.1465, 0.2064, 0.7003], ["Ga", 0.5342, 0.7072, 0.8939], ["Ga", 0.1922, 0.5351, 0.8971], ["Ga", 0.9383, 0.8363, 0.7612], ["O", 0.4898, 0.7012, 0.7372], ["O", 0.6777, 0.8134, 0.6314], ["O", 0.8318, 0.1429, 0.9586], ["O", 0.5012, 0.0113, 0.6313], ["N", 0.9669, 0.2918, 0.6941], ["O", 0.157, 0.6961, 0.6824], ["Ga", 0.8712, 0.9555, 0.8156], ["Y", 0.2884, 0.7162, 0.7188], ["Ga", 0.6853, 0.6602, 0.6488], ["N", 0.584, 0.3049, 0.8484], ["O", 0.3752, 0.149, 0.7341], ["O", 0.49, 0.6604, 0.8571], ["Ga", 0.2804, 0.1583, 0.7027], ["Y", 0.5907, 0.1476, 0.7413], ["Ga", 0.5189, 0.6648, 0.7007], ["O", 0.7016, 0.7276, 0.9071], ["N", 0.6591, 0.6395, 0.6872], ["O", 0.3321, 0.5096, 0.6868], ["O", 0.4797, 0.8087, 0.6904], ["Y", 0.5677, 0.8543, 0.8323], ["N", 0.194, 0.4981, 0.7405], ["O", 0.4874, 0.4989, 0.962], ["O", 0.6994, 0.3737, 0.7516], ["Y", 0.081, 0.1867, 0.8794], ["Y", 0.6038, 0.5379, 0.8458], ["O", 0.1863, 0.3361, 0.9616], ["O", 0.4833, 0.0148, 0.9617], ["Ga", 0.1718, 0.9865, 0.6447], ["O", 0.1097, 0.5819, 0.8691], ["O", 0.9032, 0.3471, 0.8286], ["O", 0.7472, 0.2287, 0.8959], ["O", 0.2891, 0.8077, 0.9015], ["Y", 0.8003, 0.9425, 0.9335], ["O", 0.1671, 0.8303, 0.9598], ["Ga", 0.1542, 0.3871, 0.7073], ["Y", 0.9439, 0.5016, 0.7489], ["Y", 0.5062, 0.1782, 0.6568], ["Ga", 0.5236, 0.1474, 0.8259], ["O", 0.1641, 0.8284, 0.6295], ["O", 0.8409, 0.6446, 0.7626], ["O", 0.3272, 0.1576, 0.9618], ["O", 0.9596, 0.9086, 0.7251], ["O", 0.1297, 0.2064, 0.7604], ["O", 0.5067, 0.5137, 0.6327], ["Y", 0.0094, 0.7625, 0.7012], ["Y", 0.8565, 0.3755, 0.6687], ["O", 0.2079, 0.9891, 0.6825], ["Y", 0.2066, 0.949, 0.9159], ["O", 0.5192, 0.4707, 0.7443], ["O", 0.9918, 0.7545, 0.9122], ["O", 0.8345, 0.6624, 0.6332], ["O", 0.3197, 0.6761, 0.6307], ["Ga", 0.5744, 0.0648, 0.8893], ["O", 0.0356, 0.04, 0.8372], ["O", 0.8311, 0.6728, 0.9619], ["O", 0.2863, 0.2129, 0.8613], ["O", 0.913, 0.0004, 0.8939], ["O", 0.8611, 0.9343, 0.7773], ["O", 0.0053, 0.0139, 0.9608], ["O", 0.7556, 0.7988, 0.8378], ["O", 0.7739, 0.0487, 0.8208], ["Ga", 0.9938, 0.6871, 0.9472], ["O", 0.8095, 0.589, 0.8611], ["O", 0.6943, 0.0198, 0.7403], ["O", 0.5096, 0.7696, 0.7907], ["O", 0.3249, 0.1437, 0.6303], ["O", 0.6358, 0.2397, 0.6953], ["O", 0.619, 0.8244, 0.9609], ["Ga", 0.3604, 0.4114, 0.6577], ["O", 0.6777, 0.3321, 0.6346], ["Y", 0.1211, 0.5234, 0.8228], ["Ga", 0.3355, 0.5064, 0.9483], ["Ga", 0.4569, 0.2576, 0.8801], ["Y", 0.0087, 0.1749, 0.6591], ["O", 0.8508, 0.1852, 0.6351], ["Ga", 0.5573, 0.8669, 0.7572], ["Y", 0.2671, 0.1419, 0.7724], ["O", 0.5902, 0.9078, 0.9041], ["O", 0.1125, 0.9259, 0.779], ["Y", 0.897, 0.8066, 0.8742], ["O", 0.2823, 0.7646, 0.8284], ["O", 0.5618, 0.5035, 0.8005], ["O", 0.1969, 0.3297, 0.6354], ["Ga", 0.5015, 0.1782, 0.9438], ["Ga", 0.1053, 0.3587, 0.7691], ["N", 0.6682, 0.339, 0.9546], ["Y", 0.8669, 0.3161, 0.9344], ["Ga", 0.2299, 0.7822, 0.8643], ["O", 0.4062, 0.9006, 0.7519], ["N", 0.363, 0.5923, 0.9132], ["Y", 0.5138, 0.8414, 0.6478], ["O", 0.534, 0.4367, 0.8942]]}, "definitions": "The barrier for holes is the channel's valence edge less the insulator's, and that for electrons is the insulator's conduction edge less the channel's. By our own rule, the glass's valence edge passes over one filled level for every 20 anions, which in oxides usually puts it 0.2 to 0.7 eV under the highest, and with nitrogen can put it further. Its conduction edge passes over up to as many empty levels that are spread over fewer than ten atoms.", "run_times": ["r²SCAN and HSE06 on the channel's crystal (4 atoms): 11 s on 16 vCPUs (Intel Xeon).", "melt, quench and vibrations of the glass with PET-MAD, 6 runs (112 atoms): 2,056 to 2,208 s each on 4 vCPUs (AMD EPYC).", "r²SCAN relaxation of the glass in the DFT code, 6 runs (112 atoms): 217 to 766 s each on 16 vCPUs (Intel Xeon).", "levels of the glass in the DFT code, once with HSE06 and twice with dielectric-dependent PBE0, 6 runs (112 atoms): 439 to 732 s each on 16 vCPUs (Intel Xeon).", "melt and quench of the insulator on the channel with PET-MAD, 10 runs (293 atoms): 1,426 to 2,333 s each on 16 vCPUs (AMD EPYC).", "r²SCAN relaxation of the stack in the DFT code, 10 runs (383 atoms): 389 to 829 s each on 16 vCPUs (Intel Xeon)."]}